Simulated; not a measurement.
{"formula": "Ac6OsO12", "space_group": "R-3", "property": "refractive index and optical absorption", "method": {"name": "r²SCAN by independent particles, moved to HSE06's gap, without excitons, local fields, phonons or spin–orbit coupling", "program": "dft", "known_error": "We have no test on magnets, and in our tests on 54 other crystals with direct gaps over 1.2 eV, it missed the refractive index measured below the gap by 3% on average."}, "notes": ["Spin–orbit coupling, which is left out, may change the gap and this spectrum.", "The onsets share the error of HSE06's gap. In our one test on a magnet of a 4d or 5d metal HSE06's gap was about 2 eV wider than the measured one, and in 44 magnetic insulators of 3d metals it missed by 0.7 eV on average.", "Coordinates of k are in the reciprocal axes of the conventional cell.", "The remaining notes are on the crystal's structure and ground state.", "The magnetic orders were compared without spin–orbit coupling, which is strong on Os, and can change which is lowest.", "r²SCAN can choose the wrong magnetic order, or give one to a crystal that really has none."], "caution": "Some of these results are doubtful; see the notes after them.", "structure": {"cell": {"a": 10.643, "c": 10.233}, "sites": [["Ac", "18f", 0.0496, 0.2554, 0.6513], ["Os", "3a", 0, 0, 0], ["O", "18f", 0.04, 0.1709, 0.8966], ["O", "18f", 0.0404, 0.229, 0.4064]], "relaxed_in": "r²SCAN", "starting_structure": "a calculated one from the Alexandria database"}, "values": {"refractive_index_at_long_wavelengths": 2.12, "electronic_permittivity": 4.5, "refractive_index_at_589_nm": 2.15, "refractive_index_at_589_nm_by_polarisation": {"across c": 2.17, "along c": 2.1}, "birefringence_at_long_wavelengths": 0.142, "birefringence_at_589_nm": 0.155, "abbe_number": null, "onset_of_direct_absorption_at_1_per_μm_eV": 1.54, "onset_above_band_gap_eV": 0.08, "onset_of_direct_absorption_at_10_per_μm_eV": 1.61, "direct_absorption_at_589_nm_per_μm": 0, "efficiency_of_an_ideal_solar_cell_0.5_μm_thick_by_direct_absorption_percent": 12.2}, "ground_state": {"method": "r²SCAN", "program": "dft", "energy_above_hull_meV_per_atom": 12, "magnetic_order": "ferromagnetic", "kind_of_order_is_decided_in_this_method": false}, "notes_on_the_results": {"notes": ["Every transition is moved up by 1.16 eV, which makes the least direct gap 1.54 eV, as in HSE06. The band gap in HSE06 is 1.46 eV, and without phonons nothing is absorbed between the two.", "The transition across r²SCAN's least direct gap, at the zone-boundary point k = (0.5, 0, 0.5), is forbidden or nearly so: its Kane energy 2|p|²/m is under 0.01 eV. No transition at that point up to 3.0 eV higher has a mean Kane energy of 1 eV. But absorption is strong just above that gap, so the transition across the least direct gap doesn't describe the edge.", "The polarisations' onsets lie close together: their spread, from where one reaches 1 per μm to where all do, is 0.02 eV.", "Up to 9 eV, the mean ε₂, smoothed by 0.1 eV, has peaks of 1.2 at 1.6 eV and 3.3 at 4.3 eV.", "The mean index rises by 0.2126 from 656 to 486 nm, for an Abbe number of 5.4, which doesn't count, since the crystal absorbs at or near those wavelengths.", "Sunlight (AM1.5G) offers 30.6 mA/cm² above the band gap of 1.46 eV, of which a film 500 nm thick on a mirror, with no reflection at its front, absorbs 11.7 by direct transitions. With only the radiative loss of a perfect absorber with that gap, a film's efficiency would be 12.2%. That is as uncertain as the absorption near the edge.", "The shift exceeds the gap that it corrects, so the strength of the absorption near the edge is uncertain. Where that absorption is strong, the index is uncertain too, even at long wavelengths. In a magnet one shift for all transitions is crude, and those within an ion's own shell, which colour many such crystals, are missing. Its magnetic order, with its orbitals, has less symmetry than the given structure, and so adds to any difference between polarisations. Domains, or warmth, would average that part out. If p, d or f levels of Os form a band edge, spin–orbit coupling mixes them, which can brighten a weak or forbidden transition, though not one that parity forbids.", "The order of its spins splits polarisations that the given structure makes alike, so the spread of the onsets is unsure, and the birefringence may owe something to that order.", "HSE06 can hold up moments and open a false gap in a compound of a 4d or 5d metal that is really a metal, as many ruthenates and molybdates are.", "The remaining notes are on the crystal's structure and ground state.", "The magnetic order is undecided, since the lowest states are too close to rank with confidence. The spins lie 7.0 Å or more apart and hardly couple, so they would be paramagnetic at all but the lowest temperatures.", "A distortion to a lower symmetry strains the crystal by up to 0.4% and shifts atoms by up to 0.06 Å, which is averaged out in the structure that is given.", "Without a U, the gap in r²SCAN of a compound with moments on an open d shell can be several times too narrow."]}, "run_times": {"this_property": ["HSE06 single point with band energies (19 atoms, 18 k-points, bands at 10 k-points, spin-polarised): 1.8 min on 32 vCPUs (AMD EPYC).", "r²SCAN single point with independent-particle optics, 2 runs (19 atoms, 128 k-points, spin-polarised): 4.0 min (1 k-point for the optics, 100 empty bands) and 74 min (144 empty bands, k·p interpolation between the k-points) on 16 vCPUs (Intel Xeon).", "Together these used 22 vCPU-hours."]}}